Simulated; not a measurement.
{"formula": "Sr2ZnO3", "space_group": "Pnma", "property": "point defect", "of": {"defect": "interstitial Sr"}, "method": {"name": "DD-RSH-CAM supercell at one k-point, with the atoms held where r²SCAN left them after a search in PBEsol, and corrected for its size", "program": "VASP 6.6.1, with our DFT code for the band gap and the permittivities, and pydefect 0.10.1 for the correction", "known_error": "This sort of defect wasn't checked systematically, but donors' levels deeper than 0.1 eV were 0.4 eV from measured ones on average, and anion vacancies' 0.2 eV."}, "notes": ["Charges from +2 to 0 were calculated, in a supercell of 96 atoms whose images lie 10.0 Å apart. There, at one mean-value k-point, away from Γ, VASP relaxed six defect structures with PBEsol, and then, with r²SCAN, the best at each charge that the defect held. A relaxation stops, often at its first step in the second functional, once it is predicted to gain under 4 meV more in the first or 8 meV in the second, and that gain is counted. One that runs out of steps may have up to 50 meV left. The size correction (after Kumagai and Oba) uses a static permittivity of 12.6 to 13.7 by axis.", "Only its likeliest places were calculated, so a lower one may have been missed. Only the nearest neighbours are listed, so longer bonds may be left out.", "The remaining notes are on the crystal's structure and ground state.", "The gap in r²SCAN is typically 20 to 30% too narrow, by our tests."], "caution": "Some of these results are doubtful; see the notes after them.", "structure": {"cell": {"a": 7.222, "b": 3.485, "c": 13.917}, "sites": [["Sr", "4c", 0.0912, 0.25, 0.2175], ["Sr", "4c", 0.2196, 0.25, 0.9514], ["Zn", "4c", 0.1121, 0.25, 0.6248], ["O", "4c", 0.0197, 0.25, 0.4], ["O", "4c", 0.1655, 0.25, 0.7667], ["O", "4c", 0.363, 0.25, 0.5711]], "relaxed_in": "r²SCAN", "starting_structure": "a guess, made by putting other elements into another crystal's structure, and relaxing or resizing it with learned potentials"}, "values": {"host_band_gap_eV": 5.78, "stable_charges": [2, 1, 0], "further_charges_may_be_stable": true, "transition_levels": [{"charges": "+2/+1", "above_valence_band_eV": 5.67, "below_conduction_band_eV": 0.11, "kind": "shallow donor"}, {"charges": "+1/0", "above_valence_band_eV": 5.75, "below_conduction_band_eV": 0.03, "kind": "shallow donor"}]}, "ground_state": {"method": "r²SCAN", "program": "our DFT code", "energy_above_hull_meV_per_atom": 6, "magnetic_order": "none"}, "notes_on_the_results": {"notes": ["VASP then ran DD-RSH-CAM on two of the defect's structures and on the perfect cell, with the atoms held. Those are the states that were stable in r²SCAN or might become so, and the hybrid hasn't tested any other charge. The valence-band top is the perfect cell's highest level, moved by r²SCAN's step from its k-point to the true top, and the gap of 5.8 eV is DD-RSH-CAM's by our DFT code. DD-RSH-CAM's share of exact exchange falls from 100% at short range to 26% at long range, which is the inverse of the crystal's electronic permittivity, and is half way between at 0.3 Å.", "As the Fermi level rises through the gap, the defect's charge goes from +2 to +1, then 0. (+2/+1) is shallow: no deeper state of its electron was found, and a hydrogen-like model with a calculated band mass of 0.35 free-electron masses binds it by roughly 0.11 eV. (+1/0) is shallow: no deeper state of its electron was found, and a hydrogen-like model with a calculated band mass of 0.35 free-electron masses binds it by roughly 0.027 eV. No negative state was found to be stable in the gap.", "Counting from the valence-band top, the study from r²SCAN's energies, in HSE06's gap of 4.3 eV, has (+2/+1) shallow, about 0.11 eV from the conduction-band bottom by a hydrogen-like model; (+1/0) shallow, about 0.027 eV from the conduction-band bottom by a hydrogen-like model.", "At a charge of +2, it has 6 O at 2.39 to 2.81 Å and 3 Sr at 2.69 to 2.78 Å, and 3 Sr atoms have moved 0.7 Å away from it.", "In DD-RSH-CAM some of the charge is in a band at a charge of +1, so that state is left out.", "No run was made at a negative charge, since the search stops where PBEsol shows no level of the defect's own for more electrons, so such a state isn't ruled out.", "These further numbers aren't settled. A state at a charge of +1 isn't counted, since some of the charge is in a band. If it is counted, then by DD-RSH-CAM's own states, at +2 and +1, (+2/+1) lies 0.30 eV below the conduction-band bottom. The energy of so spread an electron depends on the cell. At its one k-point, the perfect crystal's lowest empty level lies 0.58 eV above the conduction-band bottom, and the electron gains up to 0.42 eV by exchange with itself.", "A shallow level's depth isn't the hybrid's own, since the model takes its mass and permittivity from the study in r²SCAN. In our tests on nine oxides of Zn, Cd or main-group metals, DD-RSH-CAM's gap was always wider than the measured one, by 0.7 eV on average. So this gap may be too wide, and levels may lie nearer one edge or both than is given."]}, "run_times": {"this_property": ["Our DFT code, r²SCAN DFPT permittivity and Born charges with their ground state (24 atoms, 30 k-points, further k-points of its own for the field's response): 26 s on 16 vCPUs (AMD EPYC).", "Our DFT code, RPA@r²SCAN dielectric matrix at one q-point with its ground state (24 atoms, 4 k-points, 1,461 empty bands, 150 eV screening cutoff): 70 s on 16 vCPUs (AMD EPYC).", "Our DFT code, DD-RSH-CAM single point (24 atoms, 24 k-points): 92 s on 16 vCPUs (AMD EPYC).", "Our DFT code, r²SCAN single point (24 atoms, 30 k-points): 18 s on 4 vCPUs (AMD EPYC).", "Our DFT code, HSE06 single point (24 atoms, 24 k-points): 64 s on 16 vCPUs (AMD EPYC).", "Our DFT code, r²SCAN single point with band energies (24 atoms, 72 k-points, bands at 4 k-points): 26 s on 4 vCPUs (AMD EPYC).", "Our DFT code, r²SCAN DFPT Γ-point phonons, permittivity and Born charges with their ground state (24 atoms, 30 k-points, further k-points of its own for the field's response): 78 s on 16 vCPUs (AMD EPYC).", "pydefect, finite-size charge corrections, 7 runs: 3 to 5 s each on 4 vCPUs (AMD EPYC), summing to 24 s.", "Its runs, timed or not, include those on the perfect crystal, and the semilocal search for the defect's structures."]}}